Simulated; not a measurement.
{"formula": "C13H17N3O", "space_group": "Cc", "property": "band gap", "method": {"name": "HSE06, without phonons or spin–orbit coupling, but for the values that name the coupling", "program": "dft", "known_error": "In our tests on crystals of molecules or rare-gas atoms, HSE06's gap was 2 to 4.6 eV narrower than our G₀W₀'s and 3.8 narrower than one measured band gap, though 0.3 above one edge of absorption."}, "notes": ["Coordinates of k are in the reciprocal axes of the conventional cell."], "structure": {"cell": {"a": 15.325, "b": 9.556, "c": 7.873, "beta": 97.79}, "sites": [["C", "4a", 0, 0.0615, 0], ["C", "4a", 0.0513, 0.1967, 0.0447], ["C", "4a", 0.0612, 0.2968, 0.8915], ["C", "4a", 0.0968, 0.4256, 0.9959], ["C", "4a", 0.1165, 0.2467, 0.7705], ["C", "4a", 0.1435, 0.1598, 0.1358], ["C", "4a", 0.1924, 0.4061, 0.0741], ["C", "4a", 0.1986, 0.2859, 0.2032], ["C", "4a", 0.3646, 0.3319, 0.5803], ["C", "4a", 0.3747, 0.1, 0.7372], ["C", "4a", 0.3869, 0.1625, 0.9067], ["C", "4a", 0.402, 0.4178, 0.445], ["C", "4a", 0.4109, 0.8081, 0.1028], ["H", "4a", -0.0031, 0.3187, 0.8177], ["H", "4a", 0.0091, -0.0056, 0.1136], ["H", "4a", 0.0314, 0.0058, 0.9031], ["H", "4a", 0.085, 0.4773, 0.4238], ["H", "4a", 0.1361, 0.0887, 0.2415], ["H", "4a", 0.1767, 0.1004, 0.0441], ["H", "4a", 0.1751, 0.3222, 0.3207], ["H", "4a", 0.2163, 0.5033, 0.1371], ["H", "4a", 0.2327, 0.3858, 0.972], ["H", "4a", 0.267, 0.2538, 0.2371], ["H", "4a", 0.2942, 0.3123, 0.5469], ["H", "4a", 0.3041, 0.0834, 0.6988], ["H", "4a", 0.3735, 0.3883, 0.7023], ["H", "4a", 0.37, 0.4801, 0.9329], ["H", "4a", 0.3897, 0.366, 0.32], ["H", "4a", 0.3984, 0.1338, 0.4813], ["H", "4a", 0.4073, -0.0017, 0.7428], ["O", "4a", 0.0424, 0.4298, 0.1316], ["N", "4a", 0.006, 0.7102, 0.6545], ["N", "4a", 0.1599, 0.2058, 0.672], ["N", "4a", 0.3958, 0.212, 0.0418]], "relaxed_in": "r²SCAN+rVV10", "starting_structure": "a measured one from the Crystallography Open Database"}, "values": {"band_gap_eV": 5.77, "gap_type": "indirect, but nearly direct", "valence_top_at": "zone-boundary point k = (0.5, 0.5, 0)", "conduction_bottom_at": "zone-boundary point k = (1, 0, 0)", "least_direct_gap_eV": 5.79, "least_direct_gap_at": "zone-boundary point k = (1, 0, 0)", "band_gap_with_spin_orbit_eV": 5.77}, "ground_state": {"method": "r²SCAN+rVV10", "program": "dft", "energy_above_hull_meV_per_atom": 228, "band_gap_eV": 4.52, "magnetic_order": "none"}, "notes_on_the_results": {"notes": ["Spin–orbit coupling doesn't change the gap in r²SCAN on this structure, and so is taken not to change HSE06's.", "The remaining notes are on the crystal's structure and ground state.", "Its volume ends 6% smaller than in the measured structure from which it began. The calculation leaves out thermal and zero-point expansion."]}, "run_times": {"this_property": ["HSE06 single point with band energies (68 atoms, 8 k-points, bands at 2 k-points): 27 s on 16 vCPUs (AMD EPYC).", "r²SCAN single point, 2 runs (68 atoms): 11 s (24 k-points) and 17 s (72 k-points) on 16 vCPUs (AMD EPYC).", "r²SCAN single point with band energies, 2 runs (68 atoms, 24 k-points): 26 s (bands at 35 k-points) and 32 s (bands at 69 k-points) on 16 vCPUs (AMD EPYC).", "r²SCAN+SOC single point with band energies (68 atoms, 24 k-points, with a search for the band edges over many further k-points): 1.9 min on 16 vCPUs (AMD EPYC).", "Together these used 61 vCPU-minutes.", "Of these, the runs added for a study of the band edges with spin–orbit coupling (methods run: r²SCAN, r²SCAN+SOC) used 54 vCPU-minutes.", "A calculation may also rest on runs that weren't added for it."]}}